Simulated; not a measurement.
{"material": "amorphous SiO₂/largely crystalline HfO₂ with an oxide layer of 50% Sn and 50% Sr", "family": "dipole layers between amorphous silica and largely crystalline hafnia", "design": {"dopant": "Sr", "codopant": "Sn", "share": 50}, "added_cations_1e14_per_cm2": {"Sn": 3.63, "Sr": 3.63}, "method": "Learned potentials made this structure. NEP89 quenched the two films, and PET-MAD relaxed them, and then, with every mass set to 25 u, melted the middle of the stack at 5000 K, held it at 3200 K for 4.5 ps, cooled it to 1400 K in 9 ps and then to 100 K, and relaxed it. r²SCAN at 500 eV (PAW, Γ point, dipole correction) then relaxed it for up to 12 steps, towards 0.12 eV/Å. Atoms tagged 0 stayed where the potentials put them, and those tagged 2 moved as one body. The undoped stacks' and crystalline oxides' values were calculated beforehand in the DFT code, with the same PAW files. A threshold shift is the vacuum step of a blank, which is the same stack with a layer of HfO₂, less this stack's.", "check_against_measurements": "This method missed its check: for six elements, differences between mean shifts were 0.32 V off, where 0.25 was allowed and predicting no change gives 0.44. That supports a large change's direction, and not its size. The other quantities are unchecked. No measured shift was compared for Sn. Measured with Sr alone, in other stacks: the most negative of five caps of unknown dose (Kirsch et al., Applied Physics Letters, 2008), whose shifts were 0.25 to 0.6 V in size (Sivasubramani et al., VLSI Symposium 2007).", "limits": "There is no silicon channel, gate metal or fixed charge, and the layer was put at the interface by hand. The potentials have no explicit long-range electrostatics. PET-MAD's energies favour large dipoles more than r²SCAN's do, so it probably exaggerates differences between layers. The slab's free faces can set its gap. The melt's height is fixed by an assumed volume for each oxide, which the added thickness mostly repeats.", "note": "This is one small glass. Its step scatters from glass to glass by 0.6 to 1.2 V, depending on the layer, so only the mean of many is a prediction. A state's shares are as the DFT code divides it among the atoms, and another division would give other shares.", "zero_of_the_shifts": "The blank only adds HfO₂ to HfO₂, which should shift nothing, yet its vacuum step lies 0.26 ± 0.05 V from that of the stack with no layer, for an unknown cause. So the zero of these shifts is unsure by about that much, and those from the blank were mostly more negative than the measured ones.", "threshold_shift_of_all_cells_V": {"mean": -0.624, "standard_error": 0.077, "cells": 123, "mean_from_the_stack_with_no_layer": -0.378}, "r2SCAN": {"vacuum_step_hafnia_less_silica_eV": -2.285, "slab_gap_eV": 0.407, "highest_filled_state_shares": {"Si": 0.04, "O": 0.96, "Hf": 0.0, "Sn": 0.0, "Sr": 0.0}, "lowest_empty_state_shares": {"Si": 0.0, "O": 0.52, "Hf": 0.01, "Sn": 0.45, "Sr": 0.01}, "threshold_shift_V": 0.745, "largest_force_left_eV_per_angstrom": 4.059, "dopants": {"Sn": {"effective_coordination_number": 4.97, "oxygen_bond_angstrom": 2.038, "share_of_its_oxygens_on_Si": 0.27, "share_of_its_oxygens_on_Hf": 0.6}, "Sr": {"effective_coordination_number": 5.05, "oxygen_bond_angstrom": 2.552, "share_of_its_oxygens_on_Si": 0.5, "share_of_its_oxygens_on_Hf": 0.5}}, "Si_O_Si_bridges": 45, "oxygens_on_one_Si": 9, "O_O_bonds": 0}, "structure_from_the_learned_potentials": {"cell_angstrom": [10.5, 10.5, 30.0], "elements": "Si O Si O O O O Si Si Si O Si Si O O O O O Si O O O Si Si O O Si O O Si Si O Si O O O O O Si O O Si O O O O O Si Si O O O O Si Si O O O O O O Si Si O O O O Si O Si O O O Hf Hf O Hf Hf O Hf Hf O O O O O O O O O Hf Hf Hf O O O O O O O Hf Hf Hf Hf O O O O Hf O O O Hf O O Hf O O O O O Hf O O O O O Hf O O O O Hf O Hf Hf Hf Hf O O O O O Hf Sn O O Sr Sn O Sr Sr O O O O O O Sr O O O Sn Sn", "tags": "11111001000011011001110101010110000100111000010100101100000111001011101122211121121121111122211112121112121211111212221211212212111211111211122111111111111111111111", "positions_angstrom": [[6.541, 6.783, 10.061], [6.797, 2.729, 15.273], [1.444, 4.041, 10.838], [3.095, 4.303, 17.762], [7.486, 0.53, 10.33], [4.228, 0.771, 6.31], [3.615, 0.023, 8.664], [0.802, 6.731, 10.27], [8.544, 1.323, 6.426], [1.654, 8.799, 6.93], [7.317, 7.693, 6.407], [6.32, 3.353, 6.462], [7.295, 6.426, 12.867], [7.005, 3.015, 10.623], [10.498, 6.438, 8.851], [7.414, 6.014, 11.267], [0.394, 5.296, 11.092], [3.289, 8.769, 6.761], [4.272, 9.977, 7.279], [6.801, 8.35, 10.398], [2.749, 1.419, 12.885], [8.729, 6.033, 13.588], [1.027, 1.058, 6.141], [5.723, 2.953, 9.531], [3.034, 5.487, 8.327], [5.157, 1.606, 10.238], [7.544, 6.204, 7.049], [0.204, 8.044, 11.046], [8.376, 9.32, 8.29], [6.406, 1.467, 11.435], [7.431, 1.503, 14.351], [3.107, 3.1, 7.436], [0.102, 6.146, 7.271], [7.594, 2.522, 5.877], [7.888, 10.376, 6.01], [6.382, 0.3, 14.697], [9.104, 5.886, 6.742], [1.35, 9.315, 8.472], [1.57, 1.198, 11.856], [9.929, 10.4, 10.001], [2.405, 6.76, 10.282], [2.081, 4.222, 7.971], [1.308, 1.248, 7.746], [0.946, 4.78, 6.964], [2.177, 1.953, 5.363], [0.88, 2.744, 11.692], [8.712, 1.345, 8.07], [7.054, 9.125, 11.814], [7.343, 9.203, 7.01], [6.665, 4.953, 6.469], [7.84, 1.716, 12.786], [1.139, 9.95, 5.883], [6.024, 10.344, 12.091], [3.698, 5.548, 9.887], [8.544, 0.18, 9.194], [5.803, 9.532, 7.402], [6.145, 2.661, 7.94], [0.892, 7.412, 6.621], [7.179, 6.339, 8.628], [6.222, 5.428, 13.527], [1.326, 3.639, 9.285], [10.089, 9.533, 11.359], [2.012, 0.276, 8.858], [4.918, 3.121, 5.625], [2.945, 4.533, 11.189], [10.025, 1.533, 5.781], [1.952, 0.816, 10.347], [9.739, 5.253, 14.746], [4.818, 4.269, 9.576], [3.613, 2.255, 6.136], [4.934, 6.61, 10.189], [8.663, 9.332, 12.077], [1.988, 9.608, 22.788], [8.994, 7.936, 23.919], [0.255, 5.5, 22.31], [0.319, 6.199, 20.404], [8.996, 2.59, 21.69], [10.365, 0.317, 16.111], [9.004, 4.51, 22.816], [3.594, 6.379, 17.096], [5.322, 7.853, 20.065], [7.245, 6.691, 24.046], [5.44, 1.787, 19.753], [7.246, 3.58, 21.302], [5.492, 1.544, 23.493], [3.796, 9.745, 14.699], [7.185, 1.038, 21.537], [6.431, 3.863, 17.518], [1.973, 1.527, 19.73], [7.239, 1.038, 17.675], [3.735, 0.209, 23.326], [7.236, 0.208, 23.337], [5.492, 7.945, 23.912], [0.411, 8.927, 20.326], [3.728, 3.578, 21.254], [8.685, 4.236, 15.487], [3.465, 8.986, 20.139], [3.747, 9.131, 24.629], [3.666, 6.364, 20.401], [8.995, 1.54, 23.509], [0.094, 0.479, 19.445], [4.472, 3.064, 17.055], [3.908, 0.468, 19.53], [3.755, 5.503, 22.309], [5.483, 6.734, 18.403], [1.994, 1.544, 23.491], [5.549, 9.731, 19.006], [1.983, 7.037, 22.112], [7.469, 5.652, 18.3], [3.75, 1.05, 21.531], [1.032, 9.897, 17.834], [3.828, 8.433, 17.097], [2.017, 2.522, 21.661], [5.505, 4.517, 22.806], [9.095, 7.085, 18.379], [0.234, 0.206, 23.336], [5.485, 7.036, 22.106], [3.744, 6.689, 24.049], [6.78, 7.956, 12.982], [0.24, 9.126, 24.637], [4.028, 2.4, 15.249], [7.236, 0.331, 19.578], [7.234, 9.129, 24.637], [9.219, 9.133, 16.349], [2.004, 4.514, 22.807], [0.245, 6.685, 24.055], [7.375, 6.161, 20.293], [7.26, 5.501, 22.308], [0.285, 3.566, 21.164], [10.375, 6.201, 15.87], [8.949, 1.731, 19.857], [5.494, 9.609, 22.777], [6.592, 4.82, 15.368], [7.173, 8.765, 20.542], [8.233, 2.632, 17.046], [9.014, 7.957, 20.209], [5.495, 2.614, 21.694], [1.991, 7.94, 23.917], [8.842, 4.183, 18.251], [1.672, 6.901, 18.099], [0.229, 1.012, 21.52], [8.997, 7.033, 22.111], [8.988, 9.604, 22.791], [1.929, 7.574, 20.124], [0.069, 7.807, 16.991], [1.625, 0.938, 15.588], [0.531, 10.496, 12.316], [2.765, 4.126, 13.975], [2.77, 10.046, 16.486], [2.847, 6.493, 15.284], [0.706, 4.389, 18.675], [6.636, 9.113, 16.512], [10.077, 1.657, 17.584], [8.836, 1.341, 15.233], [5.452, 2.193, 12.698], [8.928, 9.777, 19.132], [4.694, 4.899, 15.952], [7.182, 6.392, 16.41], [8.918, 3.776, 11.951], [3.784, 1.034, 17.575], [0.322, 4.448, 13.911], [1.258, 8.805, 15.566], [4.506, 0.94, 13.87], [2.441, 8.048, 13.977]]}, "structure_after_r2SCAN": {"cell_angstrom": [10.5, 10.5, 30.0], "elements": "Si O Si O O O O Si Si Si O Si Si O O O O O Si O O O Si Si O O Si O O Si Si O Si O O O O O Si O O Si O O O O O Si Si O O O O Si Si O O O O O O Si Si O O O O Si O Si O O O Hf Hf O Hf Hf O Hf Hf O O O O O O O O O Hf Hf Hf O O O O O O O Hf Hf Hf Hf O O O O Hf O O O Hf O O Hf O O O O O Hf O O O O O Hf O O O O Hf O Hf Hf Hf Hf O O O O O Hf Sn O O Sr Sn O Sr Sr O O O O O O Sr O O O Sn Sn", "tags": "11111001000011011001110101010110000100111000010100101100000111001011101122211121121121111122211112121112121211111212221211212212111211111211122111111111111111111111", "positions_angstrom": [[6.481, 6.793, 10.014], [6.522, 2.759, 15.01], [1.42, 4.045, 10.798], [2.785, 4.155, 17.662], [7.436, 0.484, 10.297], [4.228, 0.771, 6.31], [3.615, 0.023, 8.664], [0.774, 6.74, 10.272], [8.544, 1.323, 6.426], [1.654, 8.799, 6.93], [7.317, 7.693, 6.407], [6.32, 3.353, 6.462], [7.013, 6.427, 12.822], [6.973, 3.0, 10.54], [10.498, 6.438, 8.851], [7.264, 5.988, 11.267], [0.374, 5.295, 11.098], [3.289, 8.769, 6.761], [4.272, 9.977, 7.279], [6.809, 8.338, 10.375], [2.659, 1.462, 12.833], [8.345, 5.887, 13.649], [1.027, 1.058, 6.141], [5.673, 2.973, 9.486], [3.034, 5.487, 8.327], [5.102, 1.625, 10.177], [7.544, 6.204, 7.049], [0.161, 8.032, 11.084], [8.376, 9.32, 8.29], [6.37, 1.474, 11.318], [7.199, 1.552, 14.142], [3.107, 3.1, 7.436], [0.102, 6.146, 7.271], [7.594, 2.522, 5.877], [7.888, 10.376, 6.01], [6.216, 0.285, 14.528], [9.104, 5.886, 6.742], [1.35, 9.315, 8.472], [1.479, 1.192, 11.809], [9.904, 10.402, 10.031], [2.375, 6.77, 10.306], [2.081, 4.222, 7.971], [1.308, 1.248, 7.746], [0.946, 4.78, 6.964], [2.177, 1.953, 5.363], [0.838, 2.758, 11.68], [8.712, 1.345, 8.07], [7.0, 9.162, 11.759], [7.343, 9.203, 7.01], [6.665, 4.953, 6.469], [7.782, 1.682, 12.63], [1.139, 9.95, 5.883], [5.911, 10.346, 11.999], [3.678, 5.553, 9.885], [8.544, 0.18, 9.194], [5.803, 9.532, 7.402], [6.145, 2.661, 7.94], [0.892, 7.412, 6.621], [7.179, 6.339, 8.628], [5.786, 5.596, 13.459], [1.285, 3.63, 9.262], [10.036, 9.518, 11.375], [2.012, 0.276, 8.858], [4.918, 3.121, 5.625], [2.919, 4.51, 11.147], [10.025, 1.533, 5.781], [1.92, 0.817, 10.339], [9.383, 5.098, 14.73], [4.824, 4.315, 9.58], [3.613, 2.255, 6.136], [4.879, 6.664, 10.165], [8.606, 9.343, 12.108], [1.447, 9.567, 22.479], [8.453, 7.895, 23.609], [-0.286, 5.459, 22.001], [-0.22, 6.199, 20.095], [8.456, 2.565, 21.366], [9.985, 0.278, 15.804], [8.462, 4.469, 22.507], [3.342, 6.057, 17.027], [4.866, 7.828, 19.817], [6.704, 6.65, 23.737], [4.722, 1.939, 19.264], [6.706, 3.548, 20.97], [4.951, 1.503, 23.184], [3.504, 9.726, 14.332], [6.577, 0.996, 21.181], [6.155, 3.794, 17.414], [1.459, 1.444, 19.489], [6.728, 0.984, 17.4], [3.194, 0.168, 23.016], [6.695, 0.167, 23.028], [4.95, 7.904, 23.603], [-0.051, 8.91, 20.006], [3.173, 3.559, 20.966], [8.339, 4.235, 15.654], [2.952, 8.911, 19.855], [3.206, 9.09, 24.319], [3.15, 6.286, 20.073], [8.454, 1.499, 23.2], [-0.389, 0.425, 19.182], [4.248, 2.852, 17.12], [3.341, 0.398, 19.319], [3.214, 5.462, 22.0], [4.914, 6.738, 18.111], [1.452, 1.503, 23.182], [5.002, 9.698, 18.791], [1.442, 6.996, 21.803], [7.172, 5.557, 18.076], [3.281, 1.054, 21.245], [0.669, 9.725, 17.492], [3.27, 8.152, 16.239], [1.476, 2.517, 21.395], [4.964, 4.476, 22.496], [8.718, 7.075, 18.069], [-0.307, 0.165, 23.026], [4.944, 6.996, 21.797], [3.203, 6.648, 23.74], [6.68, 8.012, 12.97], [-0.301, 9.085, 24.328], [3.895, 2.132, 15.244], [6.768, 0.211, 19.263], [6.693, 9.088, 24.328], [8.936, 9.042, 15.96], [1.463, 4.473, 22.498], [-0.296, 6.644, 23.746], [6.813, 6.135, 19.98], [6.718, 5.46, 21.999], [-0.244, 3.538, 20.856], [10.205, 6.074, 15.727], [8.382, 1.697, 19.482], [4.952, 9.568, 22.467], [6.248, 4.753, 15.172], [6.718, 8.709, 20.208], [7.902, 2.556, 17.029], [8.597, 7.911, 19.909], [4.952, 2.603, 21.391], [1.45, 7.899, 23.608], [8.54, 4.144, 18.229], [1.348, 6.817, 17.834], [-0.373, 0.999, 21.21], [8.456, 6.992, 21.801], [8.447, 9.563, 22.482], [1.451, 7.515, 19.834], [-0.234, 7.761, 16.724], [1.233, 0.97, 15.308], [0.478, 10.496, 12.329], [2.228, 3.631, 13.982], [2.368, 10.107, 16.19], [2.692, 6.011, 14.805], [0.367, 4.386, 18.399], [6.52, 8.908, 16.031], [9.75, 1.515, 17.384], [8.536, 1.415, 15.117], [5.438, 2.22, 12.629], [8.467, 9.715, 18.79], [4.401, 4.734, 15.929], [6.76, 6.364, 16.247], [8.841, 3.806, 11.737], [3.258, 0.879, 17.382], [-0.162, 4.163, 13.881], [0.942, 8.715, 15.16], [4.434, 0.928, 13.643], [2.658, 7.93, 14.475]]}, "run_times": ["melt and quench of 2 cells with the learned potential PET-MAD, 64 runs (164 atoms): 2,154 to 6,388 s each on 4 vCPUs (AMD EPYC, Intel Xeon).", "r²SCAN relaxation, 127 runs (164 atoms): 113 to 1,072 s each on 16 vCPUs (AMD EPYC, Intel Xeon).", "HSE06 single point, 3 runs (164 atoms): 432 to 1,224 s each on 16 vCPUs (AMD EPYC, Intel Xeon)."]}